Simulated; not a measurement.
{"formula": "LaAg2F6", "space_group": "C2/m", "property": "orbital make-up of the electronic states", "method": {"name": "r²SCAN, with Löwdin's projections of the states", "program": "our DFT code", "known_error": "In our tests on 61 crystals, our DFT code and VASP agreed within 0.05 eV on a centre and 1 point on a share nine times in ten, but another choice of orbitals often changes a share by 10 to 60% of itself, and typically moves a centre by 0.1 eV, or by 0.3 for an early metal's d and 0.7 for a metal's p."}, "notes": ["Our DFT code projects the states on free atoms' orbitals, made orthogonal by Löwdin's method, and our own script averages over energy, so counts and shares are approximate.", "A shell's centre is the mean energy of the middle 80% of its filled states, over all its element's atoms, and its marks are the means around their 10% and 90% points. Its count includes its share of the bonds, so a formally empty shell has one too.", "What a shell has below the lowest energy that is counted, as in the 2s bands of N, O and F, is left out, so its count can be short.", "Energies are from the Fermi level, and states are counted down to −12 eV. A shell may have gaps between its marks, so its centre is a mean and needn't be a level. Weight in a distant band can pull a mark far out, and the centre too.", "Densities of states are of both spins, and are converged to about 5%, except beside narrow peaks and in dips. Those at the Fermi level are averaged over about 0.1 eV, so beside a steep edge they take in its tail.", "The rest of the states lies in shells that aren't named, such as most elements' outer s, or in no orbital, as between the atoms. Most metals' empty p shells aren't projected on, so their neighbours' counts and shares take in part of that weight.", "The d shell of La is wide enough to take in part of the neighbours' states, so its weight in the filled states and at the Fermi level can be too high.", "The f shell of La is empty in the free atom, so its count is mixed in from other states, and its weight in the filled states and at the Fermi level depends much on the projection.", "The remaining notes are on the crystal's structure and ground state.", "Without a U, r²SCAN can turn an insulating oxide or halide with moments into a metal.", "r²SCAN can give a metal moments that are too large, or that the real one lacks, and can choose the wrong order."], "values": {"filled_shells": {"Ag 4d": {"electrons_per_atom": 9.6, "centre_eV": -2.31, "lower_mark_eV": -4.8, "upper_mark_eV": -0.8}, "La 5d": {"electrons_per_atom": 0.8, "centre_eV": -4.23, "lower_mark_eV": -5.4, "upper_mark_eV": -2.1}, "La 4f": {"electrons_per_atom": 0.2, "centre_eV": -3.5, "lower_mark_eV": -5.1, "upper_mark_eV": -1.5}, "F 2p": {"electrons_per_atom": 5.6, "centre_eV": -3.66, "lower_mark_eV": -5.2, "upper_mark_eV": -1.7}}, "states_at_the_fermi_level_per_eV_per_atom": 0.24, "mean_states_per_eV_per_atom_in_ranges_from_the_fermi_level": {"−1.5 to 0 eV": 0.58, "−0.3 to 0 eV": 0.24, "0 to 0.3 eV": 0.27, "0 to 1.5 eV": 0.074}, "shares_at_the_fermi_level_percent": {"Ag 4d": 65, "F 2p": 31, "La 5d": 1, "the rest": 3}, "states_at_the_fermi_level_per_eV_per_atom_of_its_element": {"Ag 4d": 0.71, "La 5d": 0.018, "La 4f": 0.005, "F 2p": 0.11}}, "structure": {"cell": {"a": 13.498, "b": 4.463, "c": 4.557, "beta": 103.37}, "sites": [["Ag", "4i", 0.2531, 0, 0.6944], ["La", "2a", 0, 0, 0], ["F", "4i", 0.0908, 0, 0.5759], ["F", "4i", 0.1939, 0, 0.1395], ["F", "4i", 0.4155, 0, 0.8415]], "relaxed_in": "r²SCAN", "starting_structure": "a calculated one from the Alexandria database"}, "ground_state": {"method": "r²SCAN", "program": "our DFT code", "energy_above_hull_meV_per_atom": 88, "magnetic_order": "ferromagnetic"}, "notes_on_the_results": {"notes": ["Within 1.5 eV of the Fermi level the density of states, per eV and atom and averaged over about 0.1 eV, is highest (1.07) at the lower end of that range. Within 1.5 eV of the Fermi level it is lowest (0.000) at the upper end of that range."]}, "run_times": {"this_property": ["Our DFT code, r²SCAN single point with density of states (9 atoms, 648 k-points, 3,840-point k-mesh for the density of states, spin-polarised): 2.1 min on 16 vCPUs (Intel Xeon)."]}}